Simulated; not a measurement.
{"formula": "Fe4O(PO4)2", "space_group": "P2_1/c", "property": "magnetic ground state among collinear orders", "method": {"name": "r²SCAN+U (U = 2.5 eV on Fe)", "program": "dft", "known_error": "On oxides and halides with a U in our tests, it told rightly whether a magnet has a net moment or is an antiferromagnet in 158 of 184, missed measured ordered moments by 0.3 μB on average, and gave an order to 10 of 11 that really have none. Its competing phases and elements may have used one too. Put on one zero, their energies agreed within 0.13 meV per atom in nine of ten, but about one magnetic run in fifty ended in another state."}, "notes": ["The moments are spins alone, and a site's is that within a sphere whose radius is about 0.4 of its atom's shortest bond.", "A label such as Fe1 counts that element's sites, in the structure's order.", "In our tests on oxides, the gap in r²SCAN with a U missed measured ones by 0.5 eV on average, and was about as often too wide as too narrow."], "caution": "Some of these results are doubtful; see the notes after them.", "structure": {"cell": {"a": 6.608, "b": 11.323, "c": 9.326, "beta": 104.19}, "sites": [["Fe", "4e", 0.0271, 0.1329, 0.3189], ["Fe", "4e", 0.2698, 0.119, 0.7505], ["Fe", "4e", 0.3218, 0.6037, 0.4665], ["Fe", "4e", 0.4511, 0.5935, 0.1195], ["P", "4e", 0.2033, 0.1721, 0.075], ["P", "4e", 0.2601, 0.6285, 0.8149], ["O", "4e", 0.0059, 0.1071, 0.0845], ["O", "4e", 0.0397, 0.6689, 0.742], ["O", "4e", 0.1684, 0.2013, 0.5146], ["O", "4e", 0.2564, 0.5581, 0.2383], ["O", "4e", 0.2702, 0.5064, 0.8959], ["O", "4e", 0.3236, 0.1949, 0.2398], ["O", "4e", 0.3355, 0.0969, 0.9928], ["O", "4e", 0.3655, 0.712, 0.9433], ["O", "4e", 0.3899, 0.6179, 0.6986]], "relaxed_in": "r²SCAN+U (U = 2.5 eV on Fe)", "starting_structure": "a measured one from the Crystallography Open Database"}, "values": {"magnetic_order": "ferrimagnetic", "kind_of_order_is_decided_in_this_method": true, "net_moment_μB_per_formula_unit": 8.0, "magnetisation_T": 0.55, "site_moments_μB": {"Fe1": 3.38, "Fe2": 3.41, "Fe3": 3.49, "Fe4": -3.31, "O1": 0.04, "O2": 0.03, "O3": 0.04, "O4": 0.06, "O7": 0.06, "O9": 0.04}, "list_of_orders": [{"order": "the ground state's order (spins opposed in none of the Fe1–Fe3 pairs at 3.09 Å, all of the Fe2–Fe4 pairs at 3.09 Å, none of the Fe2–Fe3 pairs at 3.20 Å, none of the Fe1–Fe2 pairs at 3.97 Å, all of the Fe1–Fe4 pairs at 4.33 Å and none of the Fe1–Fe1 pairs at 5.36 Å)", "energy_meV_per_magnetic_atom": -24}, {"order": "spins opposed in none of the Fe1–Fe3 pairs at 3.09 Å, none of the Fe2–Fe4 pairs at 3.09 Å, all of the Fe2–Fe3 pairs at 3.20 Å, all of the Fe1–Fe2 pairs at 3.97 Å, all of the Fe1–Fe4 pairs at 4.33 Å and all of the Fe1–Fe1 pairs at 5.36 Å", "energy_meV_per_magnetic_atom": -24}, {"order": "spins opposed in half of the Fe1–Fe3 pairs at 3.09 Å, all of the Fe2–Fe4 pairs at 3.09 Å, none of the Fe2–Fe3 pairs at 3.20 Å, half of the Fe1–Fe2 pairs at 3.97 Å, half of the Fe1–Fe4 pairs at 4.33 Å and all of the Fe1–Fe1 pairs at 5.36 Å", "energy_meV_per_magnetic_atom": -24}, {"order": "spins opposed in all of the Fe1–Fe3 pairs at 3.09 Å, all of the Fe2–Fe4 pairs at 3.09 Å, none of the Fe2–Fe3 pairs at 3.20 Å, all of the Fe1–Fe2 pairs at 3.97 Å, none of the Fe1–Fe4 pairs at 4.33 Å and none of the Fe1–Fe1 pairs at 5.36 Å", "energy_meV_per_magnetic_atom": -23}, {"order": "parallel spins", "energy_meV_per_magnetic_atom": 0}]}, "ground_state": {"method": "r²SCAN+U", "program": "dft", "energy_above_hull_meV_per_atom": 5}, "notes_on_the_results": {"notes": ["By their coarse meshes of k-points, the list's energies can be several meV off.", "The lowest calculated mixture of competing phases rests on the fitted energy of Fe, with which that metal's compounds are usually off by 0.1 eV for each of its atoms, and seldom by over 0.3. Alloys and other metal-rich compounds of Fe are left out in r²SCAN+U, and one of them might lower the mixture.", "Spins are opposed in all of the Fe2–Fe4 pairs at 3.07 Å and in none of the Fe1–Fe3 pairs at 3.08 Å.", "This is the lowest state found from 89 collinear starts. The list's distances and energies, per Fe, are from rougher runs with fewer k-points, on the structure relaxed from parallel spins. With the two compared states relaxed and with the full k-points, this state lies 26 meV per Fe below parallel spins. The list leaves out further states, from −24 up.", "The electrons with a U may settle in several states, and this is the lowest that a search found in this cell."]}}